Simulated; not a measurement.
{"formula": "HoPd2Ge", "space_group": "Pnma", "property": "relaxed structure and formation energy", "method": {"name": "r²SCAN", "program": "our DFT code", "known_error": "On compounds of trivalent lanthanides with 4f in the core in our tests, it missed measured volumes by 1.5% and five formation enthalpies by 0.1 eV per atom on average. Its competing phases and elements may have used any of our builds. Put on one zero, their energies agreed within 0.13 meV per atom in nine of ten, but about one magnetic run in fifty ended in another state."}, "notes": ["A learned potential took the relaxation's first steps, and DFT finished it. No distortion of lower symmetry was looked for, except any that an order of spins or orbitals brings, so the crystal may be unstable against one.", "The hull is built from a list of measured and predicted phases of these elements, in the same method. Most of those were relaxed by a learned potential and then loosely by DFT, which in a few left the potential's cell as it was.", "The states at the Fermi level are averaged over about 0.1 eV.", "Ho is calculated as trivalent, with its 4f electrons held in the core, so their moment and levels are left out. Its PAW file is pslibrary's, regenerated with an added f projector that was set by agreement with VASP.", "Holding 4f in the core leaves false steps in formation energy from one lanthanide to the next. The energy above the hull mostly cancels these steps. A frozen 4f shell overstates the lanthanides' contraction."], "values": {"formation_energy_eV_per_atom": -0.955, "energy_above_hull_meV_per_atom": 0, "band_gap_eV": 0.0, "states_at_fermi_level_per_eV_per_atom": 0.3, "unenhanced_sommerfeld_coefficient_mJ_per_K2_per_mol_of_atoms": 0.72, "density_g_per_cm3": 10.41, "volume_Å3_per_atom": 17.96, "magnetic_order_without_4f_moments": "none", "dimensions_of_bonding": 3, "is_polar": false, "nearest_neighbours_Å": {"Pd–Ge": 2.51, "Ho–Ge": 2.97}, "neighbours": {"Ho": "3 Ge (1 at 2.97, 1 at 2.99 and 1 at 3.04 Å) and 8 Pd (4 at 3.02, 2 at 3.04 and 2 at 3.17 Å)", "Pd": "3 Ge (1 at 2.51, 1 at 2.53 and 1 at 2.65 Å), 4 Pd (1 at 2.81, 1 at 2.93 and 2 at 3.04 Å) and 4 Ho (2 at 3.02, 1 at 3.04 and 1 at 3.17 Å)", "Ge": "6 Pd (2 at 2.51, 2 at 2.53 and 2 at 2.65 Å) and 3 Ho (1 at 2.97, 1 at 2.99 and 1 at 3.04 Å)"}, "shortest_distances_of_other_pairs_Å": {"Ho–Ho": 3.83, "Ge–Ge": 3.84}, "lowest_mixture_of_other_formulas": [{"formula": "HoPdGe", "space_group": "Pmmn", "share_of_atoms": 0.562, "formation_energy_eV_per_atom": -1.065, "structure_is_from": "the Materials Project"}, {"formula": "HoPd5Ge", "space_group": "P4/mmm", "share_of_atoms": 0.438, "formation_energy_eV_per_atom": -0.793, "structure_is_by_analogy": true}], "energy_above_that_mixture_meV_per_atom": -9}, "structure": {"cell": {"a": 7.316, "b": 7.07, "c": 5.557}, "sites": [["Ho", "4c", 0.028, 0.25, 0.1466], ["Pd", "8d", 0.1828, 0.0513, 0.5859], ["Ge", "4c", 0.3797, 0.25, 0.8553]], "relaxed_in": "r²SCAN", "before_relaxation": {"source": "a calculated one from the Materials Project", "space_group": "Pnma", "cell": {"a": 7.334, "b": 7.07, "c": 5.561}, "sites": [["Ho", "4c", 0.0289, 0.25, 0.1463], ["Pd", "8d", 0.1823, 0.0514, 0.5871], ["Ge", "4c", 0.3797, 0.25, 0.8554]]}}, "notes_on_the_results": {"notes": ["The formation energy is relative to hcp Ho (taken without spin, though weak 5d moments would lower that metal by about 20 meV per atom in r²SCAN with 4f frozen), fcc Pd (ferromagnetic in r²SCAN, unlike the real metal; the moments lower that metal by about 10 meV per Pd atom) and diamond Ge.", "Learned potentials relaxed some other structures of this formula and put them higher, and DFT didn't calculate them. The nearest is in space group Fm-3m, and is estimated to lie about 185 meV per atom higher.", "The relaxed crystal is itself among the listed phases, one from the Materials Project, and the Materials Project or the COD lists a sample in its space group.", "No lower state came from starting with parallel or opposed spins."]}, "run_times": {"relaxation_and_ground_state": ["The learned potential PET-OMat, first guess at the structure, which DFT may not use (16 atoms): 9 s on 4 vCPUs (Intel Xeon).", "Our DFT code, r²SCAN single point, 3 runs (16 atoms): from 19 s (120 k-points, light settings) to 22 s (36 k-points, spin-polarised) on 4 vCPUs (AMD EPYC), summing to 60 s.", "Our DFT code, r²SCAN single point, 9 runs: from 10 s (16 atoms, 120 k-points, spin-polarised, light settings) to 31 s (32 atoms, 64 k-points, spin-polarised, light settings) on 16 vCPUs (AMD EPYC), summing to 2.7 min.", "Our DFT code, r²SCAN relaxation (16 atoms, 128 k-points, 5 steps): 19 s on 16 vCPUs (AMD EPYC).", "Our DFT code, r²SCAN single point with band energies (16 atoms, 160 k-points, bands at 170 k-points): 31 s on 16 vCPUs (AMD EPYC).", "Together these used 61 vCPU-minutes."]}}